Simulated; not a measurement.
{"subject": "Diffusion of one F adatom on Al(110)", "series": ["Adatoms on Al(110), in which the adatom changes", "F adatoms on metals' fcc (110) faces, in which the substrate's metal changes"], "substrate": "The cell has Al₈₄ and one adatom, in 11.28 × 11.97 Å at 90°, and is 24.0 Å high. It was cut from the fcc crystal (a = 3.990 Å in r²SCAN+rVV10), with close-packed rows along x, and its lowest 36 atoms are held. The clean slab was relaxed in each semilocal method, also from one random shake, which found nothing lower by over 0.02 eV. No other reconstruction was tried, whatever the real face does.", "method": {"r²SCAN+rVV10": "Plane-wave PAW in our DFT code, with a cutoff of 570 eV (the middle of a smooth one), 3 × 3 k-points centred on Γ, Gaussian smearing of 0.15 eV extrapolated to zero, and a dipole correction. Sites and saddles were run without spin, unless a test of each found a lower magnetic state. Each site and saddle is converged to 0.03 eV/Å on DFT's own forces, and each saddle's DFT curvature along its path is negative or nearly zero, unless a doubt says otherwise. Forces had an SCF tolerance of 1e-6 eV an atom, which is looser than the default. Each energy had the default, and the program's search for lower electronic states.", "PBEsol": "Converged in the same way at its own lattice constant (+0.6%), with a cutoff of 510 eV. Its points began at r²SCAN+rVV10's, and it had no search of its own for other sites or paths.", "RPBE": "Converged in the same way at its own lattice constant (+1.9%), with a cutoff of 510 eV. Its points began at r²SCAN+rVV10's, and it had no search of its own for other sites or paths.", "search": "The learned potential PET-MAD-S v1.6.0, corrected to this case's 14 r²SCAN+rVV10 points, proposed the structures. From 7 unlike places it found 3 sites and traced 5 paths between sites. Exchange with the surface's atoms isn't covered. Every energy here is DFT's, but which sites a saddle joins, and the stability of each point in other directions, rest on that corrected potential.", "left_out": "The energies have no zero-point or thermal part, and no spin–orbit coupling. The cell is neutral, and the surface has no defects but those named."}, "known_errors": ["Against 87 measured barriers on flat faces, mostly of metals, r²SCAN+rVV10's median error is 26% (0.08 eV), more often too high than too low, which misses our mark of 20%. Between cases that share an adatom or a substrate and differ by over 0.1 eV, it has the right order in 169 of 186 pairs, with a mean error of 47% of the mean difference. The measurements have errors too, and those of different laboratories sometimes differ severalfold. On the 67 that all three have, the median errors are 25% in r²SCAN+rVV10, 26% in PBEsol and 19% in RPBE.", "Against 26 measured adsorption energies of metal atoms, nearly all on metals, r²SCAN+rVV10's median error is 26% (0.53 eV; always guessing the measured median gives 15%), and it binds too strongly in 21. That misses our mark of 10%.", "A harder search from other starts, begun on another potential, was made for 24 random cases of this sort. It changed none of 31 barriers by over 0.03 eV, and 2 more had a value in only one of the searches. Rearranged structures are only met by chance, and it met one over 0.1 eV below the usual search's lowest in 1 of those cases. In one its lowest site was 1.6 eV (20%) higher.", "In 15 random cases on flat metals, two more layers with a finer k-mesh and more vacuum changed barriers by a mean of 0.01 eV (2% of their mean size) and at most 0.03 eV, and adsorption energies by a mean of 0.04 eV (1% or less of their mean size) and at most 0.14 eV. In 1 case the larger cell gave no barrier. In one more the two cells' lowest sites were unlike structures, 2.8 eV apart.", "In 11 random cases on flat metals, a wider cell changed barriers by a mean of 0.01 eV (3% of their mean size) and at most 0.07 eV, and adsorption energies by a mean of 0.04 eV (1% of their mean size) and at most 0.11 eV. In one more the two cells' lowest sites were unlike structures, 1.1 eV apart."], "meanings": "An adsorption energy is from the clean slab and the free atom, and is negative where the atom binds. A barrier for hopping is the highest saddle on the lowest route that was found from the adatom's lowest site to a copy of it, less that site's energy. A structure counts as rearranged, and not as a site, if an atom of the slab has left its place, or if the adatom lies over 2 Å below where it would touch the slab from above (by covalent radii).", "energies_eV": {"barrier for hopping, in the easiest direction": {"r²SCAN+rVV10": 0.244, "PBEsol": 0.182, "RPBE": 0.284}, "barrier for hopping, in any other direction": {"r²SCAN+rVV10": 0.56, "PBEsol": 0.448, "RPBE": 0.552}, "adsorption energy": {"r²SCAN+rVV10": -5.553, "PBEsol": -5.77, "RPBE": -5.287}}, "agreement_between_methods": ["The barrier for hopping spans 0.102 eV among these 3 methods, or 43% of their mean size.", "The adsorption energy spans 0.483 eV among these 3 methods, or 9% of their mean size.", "They agree on the sign of each energy that more than one of them gives."], "second_code": "r²SCAN+rVV10 single points in VASP, on our DFT code's structures in that functional, at 600 eV and with its own PAW datasets, put the barrier for hopping in the easiest direction at 0.244 eV. That is -0.000 eV (-0%) from our DFT code's, and VASP's largest force on a free atom is 0.04 eV/Å.", "rates_per_second": {"about": "At 25, 100, 250 and 400 °C, for crossing one copy of that saddle from the site that its barrier counts from, by transition-state theory with no tunnelling or recrossing. Every method takes r²SCAN+rVV10's prefactors, which treat the adatom alone, on a held slab, as a quantum harmonic oscillator. The prefactors haven't been checked against measurements, and an error of 0.1 eV in a barrier changes a rate 49-fold at 25 °C and 5.6-fold at 400 °C.", "hopping, in the easiest direction": {"prefactor": "3.1e12, 2.9e12, 2.8e12, 2.8e12 (from vibrations of 2.5, 2.9 and 17.8 THz at the site, and 3.4 and 14.1 THz across the saddle)", "r²SCAN+rVV10": "2.3e8, 1.5e9, 1.3e10, 4.2e10", "PBEsol": "2.6e9, 1.0e10, 5.0e10, 1.2e11", "RPBE": "4.9e7, 4.3e8, 5.2e9, 2.1e10", "fastest_over_slowest": "53, 24, 9.6, 5.8"}, "hopping, in any other direction": {"prefactor": "2.7e12, 2.5e12, 2.4e12, 2.4e12 (from vibrations of 2.5, 2.9 and 17.8 THz at the site, and 4.6 and 12.4 THz across the saddle)", "r²SCAN+rVV10": "9.2e2, 6.9e4, 9.8e6, 1.5e8", "PBEsol": "7.2e4, 2.3e6, 1.2e8, 1.0e9", "RPBE": "1.3e3, 8.9e4, 1.2e7, 1.7e8", "fastest_over_slowest": "78, 33, 12, 6.9"}}, "routes_in_r²SCAN+rVV10": {"barrier for hopping, in the easiest direction": "The route runs along the close-packed rows. On the corrected potential the route has 2 moves, of 1.5 and 1.5 Å, and advances by (2.8, 0.0) Å.", "barrier for hopping, in any other direction": "The route runs across the close-packed rows. On the corrected potential the route has 2 moves, of 2.1 and 2.1 Å, and advances by (0.0, -4.0) Å."}, "sites_and_saddles_in_r²SCAN+rVV10": {"lowest site": {"place": "the site atop an atom", "nearest_neighbours_A": "1 Al at 1.67", "height_over_the_clean_slab's_outermost_atom_A": 1.88, "most_displaced_atom_of_the_slab": "Al, by 0.21 Å", "adatom's_Bader_charge_e": -0.92, "adatom's_Hirshfeld_moment_muB": 0.0, "change_in_the_work_function_eV": 0.34, "atoms_around_the_adatom_A": "F 0.00 0.00 0.00; Al 0.00 0.00 -1.67; Al 2.88 0.00 -1.92; Al -2.88 0.00 -1.92; Al 1.40 1.95 -3.13; Al -1.40 1.95 -3.13; Al -1.40 -1.96 -3.13; Al 1.40 -1.96 -3.13"}, "saddle of the hop in the easiest direction": {"energy_over_the_lowest_site_eV": 0.244, "place": "0.4 Å from a short bridge, on a row", "nearest_neighbours_A": "1 Al at 1.75", "height_over_the_clean_slab's_outermost_atom_A": 1.45, "most_displaced_atom_of_the_slab": "Al, by 0.10 Å", "adatom's_Bader_charge_e": -0.97, "adatom's_Hirshfeld_moment_muB": 0.0, "change_in_the_work_function_eV": 0.1, "adatom's_rough_share_of_the_motion_along_the_path": 0.85, "atoms_around_the_adatom_A": "F 0.00 0.00 0.00; Al 1.07 0.00 -1.38; Al -1.77 0.00 -1.43; Al -0.40 -1.96 -2.77; Al -0.40 1.97 -2.77; Al 3.85 0.00 -1.44; Al 2.42 -1.99 -2.72; Al 2.42 1.99 -2.72"}, "saddle of the hop in another direction": {"energy_over_the_lowest_site_eV": 0.56, "place": "0.3 Å from a long bridge, in the trough", "nearest_neighbours_A": "1 Al at 1.78", "height_over_the_clean_slab's_outermost_atom_A": 1.4, "most_displaced_atom_of_the_slab": "Al, by 0.47 Å", "adatom's_Bader_charge_e": -0.97, "adatom's_Hirshfeld_moment_muB": 0.0, "change_in_the_work_function_eV": 0.08, "adatom's_rough_share_of_the_motion_along_the_path": 0.55, "atoms_around_the_adatom_A": "F 0.00 0.00 0.00; Al 0.00 1.29 -1.23; Al 0.00 -1.88 -1.23; Al 1.48 -0.31 -2.89; Al -1.48 -0.31 -2.89; Al 2.84 1.60 -1.43; Al -2.85 1.60 -1.43; Al 2.80 -2.24 -1.40; Al -2.80 -2.24 -1.40"}, "other site 1": {"energy_over_the_lowest_site_eV": 0.197, "place": "a short bridge, on a row", "nearest_neighbours_A": "2 Al at 1.89", "height_over_the_clean_slab's_outermost_atom_A": 1.3, "most_displaced_atom_of_the_slab": "Al, by 0.07 Å", "adatom's_Bader_charge_e": -1.01, "adatom's_Hirshfeld_moment_muB": 0.0, "change_in_the_work_function_eV": 0.01, "atoms_around_the_adatom_A": "F 0.00 0.00 0.00; Al 1.40 0.00 -1.27; Al -1.40 0.00 -1.27; Al 0.00 -1.98 -2.65; Al 0.00 1.98 -2.65; Al 2.81 -1.99 -2.57; Al -2.81 1.99 -2.57; Al 2.81 1.99 -2.57; Al -2.81 -1.99 -2.57; Al 1.42 0.00 -4.09; Al -1.42 0.00 -4.09"}}, "clean_surface": {"work_function_eV": {"r²SCAN+rVV10": 4.03, "PBEsol": 4.01, "RPBE": 3.91}}, "free_atom": {"moment_muB": {"r²SCAN+rVV10": 1.0, "PBEsol": 1.0, "RPBE": 1.0}}, "run_times": ["r²SCAN+rVV10 relaxation of a bulk metal in our DFT code (1 atoms): 7 s on 8 vCPUs (AMD EPYC).", "r²SCAN+rVV10 relaxation of a clean slab in our DFT code (84 atoms): 137 s on 16 vCPUs (AMD EPYC).", "search for sites and paths on the learned potential PET-MAD-S v1.6.0 (85 atoms): 208 s on 8 vCPUs (AMD EPYC).", "r²SCAN+rVV10 single points that steer the search in our DFT code, 2 runs (85 atoms): 12 to 15 s each on one H100.", "search for sites and paths on the learned potential PET-MAD-S v1.6.0, corrected to the DFT points so far, 2 runs (85 atoms): 212 to 282 s each on 8 vCPUs (AMD EPYC, Intel Xeon).", "r²SCAN+rVV10 points that settle a minimum, and its search for lower states, in our DFT code, 2 runs (85 atoms): 41 to 43 s each on one H100.", "r²SCAN+rVV10 points that settle a saddle, and its search for lower states, in our DFT code, 2 runs (85 atoms): 34 to 66 s each on one H100.", "r²SCAN+rVV10 single point of a clean slab, with the search for lower states, in our DFT code (84 atoms): 17 s on one H100.", "r²SCAN+rVV10 states of a free atom in our DFT code (1 atoms): 36 s on 8 vCPUs (AMD EPYC).", "r²SCAN+rVV10 single points for the adatom's vibrations in our DFT code, 3 runs (85 atoms): 19 to 30 s each on one H100.", "PBEsol relaxation of a bulk metal in our DFT code (1 atoms): 5 s on 8 vCPUs (AMD EPYC).", "PBEsol relaxation of a clean slab in our DFT code, 2 runs (84 atoms): 12 to 55 s each on 16 vCPUs (AMD EPYC).", "PBEsol single point of a clean slab, with the search for lower states, in our DFT code (84 atoms): 16 s on one H100.", "PBEsol states of a free atom in our DFT code (1 atoms): 11 s on 8 vCPUs (AMD EPYC).", "PBEsol points that settle a minimum, and its search for lower states, in our DFT code, 2 runs (85 atoms): 26 to 28 s each on one H100.", "PBEsol points that settle a saddle, and its search for lower states, in our DFT code, 2 runs (85 atoms): 23 to 25 s each on one H100.", "RPBE relaxation of a bulk metal in our DFT code (1 atoms): 6 s on 8 vCPUs (AMD EPYC).", "RPBE relaxation of a clean slab in our DFT code, 2 runs (84 atoms): 13 to 66 s each on 16 vCPUs (AMD EPYC).", "RPBE single point of a clean slab, with the search for lower states, in our DFT code (84 atoms): 19 s on one H100.", "RPBE states of a free atom in our DFT code (1 atoms): 22 s on 8 vCPUs (AMD EPYC 9755).", "RPBE points that settle a minimum, and its search for lower states, in our DFT code, 2 runs (85 atoms): 30 to 31 s each on one H100.", "RPBE points that settle a saddle, and its search for lower states, in our DFT code, 2 runs (85 atoms): 30 to 36 s each on one H100."]}